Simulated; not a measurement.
{"material": "amorphous SiO₂/largely crystalline HfO₂ with an oxide layer of 75% Ce and 25% Sr", "family": "dipole layers between amorphous silica and largely crystalline hafnia", "design": {"dopant": "Sr", "codopant": "Ce", "share": 75}, "added_cations_1e14_per_cm2": {"Ce": 5.44, "Sr": 1.81}, "method": "Learned potentials made this structure. NEP89 quenched the two films, and PET-MAD relaxed them, and then, with every mass set to 25 u, melted the middle of the stack at 5000 K, held it at 3200 K for 4.5 ps, cooled it to 1400 K in 9 ps and then to 100 K, and relaxed it. r²SCAN at 500 eV (PAW, Γ point, dipole correction) then relaxed it for up to 12 steps, towards 0.12 eV/Å. Atoms tagged 0 stayed where the potentials put them, and those tagged 2 moved as one body. The undoped stacks' and crystalline oxides' values were calculated beforehand in the DFT code, with the same PAW files. A threshold shift is the vacuum step of a blank, which is the same stack with a layer of HfO₂, less this stack's.", "check_against_measurements": "This method missed its check: for six elements, differences between mean shifts were 0.32 V off, where 0.25 was allowed and predicting no change gives 0.44. That supports a large change's direction, and not its size. The other quantities are unchecked. No measured shift was compared for Ce. Measured with Sr alone, in other stacks: the most negative of five caps of unknown dose (Kirsch et al., Applied Physics Letters, 2008), whose shifts were 0.25 to 0.6 V in size (Sivasubramani et al., VLSI Symposium 2007).", "limits": "There is no silicon channel, gate metal or fixed charge, and the layer was put at the interface by hand. The potentials have no explicit long-range electrostatics. PET-MAD's energies favour large dipoles more than r²SCAN's do, so it probably exaggerates differences between layers. The slab's free faces can set its gap. The melt's height is fixed by an assumed volume for each oxide, which the added thickness mostly repeats.", "note": "This is one small glass. Its step scatters from glass to glass by 0.6 to 1.2 V, depending on the layer, so only the mean of many is a prediction. A state's shares are as the DFT code divides it among the atoms, and another division would give other shares.", "zero_of_the_shifts": "The blank only adds HfO₂ to HfO₂, which should shift nothing, yet its vacuum step lies 0.26 ± 0.05 V from that of the stack with no layer, for an unknown cause. So the zero of these shifts is unsure by about that much, and those from the blank were mostly more negative than the measured ones.", "threshold_shift_of_all_cells_V": {"mean": -0.599, "standard_error": 0.063, "cells": 122, "mean_from_the_stack_with_no_layer": -0.347}, "r2SCAN": {"vacuum_step_hafnia_less_silica_eV": -2.046, "slab_gap_eV": 1.502, "highest_filled_state_shares": {"O": 0.79, "Si": 0.01, "Hf": 0.01, "Ce": 0.18, "Sr": 0.0}, "lowest_empty_state_shares": {"O": 0.04, "Si": 0.0, "Hf": 0.0, "Ce": 0.95, "Sr": 0.0}, "threshold_shift_V": 1.019, "largest_force_left_eV_per_angstrom": 0.119, "dopants": {"Ce": {"effective_coordination_number": 4.8, "oxygen_bond_angstrom": 2.202, "share_of_its_oxygens_on_Si": 0.52, "share_of_its_oxygens_on_Hf": 0.44}, "Sr": {"effective_coordination_number": 5.04, "oxygen_bond_angstrom": 2.567, "share_of_its_oxygens_on_Si": 0.73, "share_of_its_oxygens_on_Hf": 0.55}}, "Si_O_Si_bridges": 36, "oxygens_on_one_Si": 24, "O_O_bonds": 0}, "structure_from_the_learned_potentials": {"cell_angstrom": [10.5, 10.5, 29.0], "elements": "O Si O Si O O O O O O Si O Si O O O O Si O Si O O O Si O O Si O O O O Si Si Si O O Si O Si O O O O O O O Si Si Si O Si O Si Si O Si O O O O Si O Si Si O O O O O O Si O O Hf O O O O O O O Hf O O Hf O O Hf Hf Hf Hf O O O O O Hf O O O O O Hf O Hf Hf Hf O Hf O Hf Hf O O O Hf O Hf Hf O O O O Hf O O O O O O Hf O O Hf O O Hf O O Hf Hf O O O Ce Sr O Ce Ce Ce O O Sr Ce O O O Ce O O O O O O O O", "tags": "1000110001011011010110111001100111110001110011100010011110000100000001001121121222111222111222112121122121211221121121122122122221122211211222111111111111111111111111", "positions_angstrom": [[1.52, 3.061, 10.194], [8.499, 0.38, 6.327], [6.005, 5.307, 7.92], [9.253, 5.872, 6.862], [5.681, 9.938, 14.283], [6.893, 3.73, 9.856], [2.183, 1.842, 8.108], [8.112, 10.235, 7.77], [0.698, 2.908, 6.188], [6.151, 9.197, 9.464], [9.8, 2.844, 7.035], [10.442, 6.006, 10.536], [1.013, 1.794, 9.226], [5.594, 0.103, 7.301], [3.674, 2.696, 11.672], [6.285, 2.23, 11.869], [1.512, 9.627, 7.777], [8.119, 6.809, 12.265], [10.091, 1.973, 8.371], [9.536, 7.124, 9.729], [4.226, 3.979, 9.481], [7.318, 10.379, 5.315], [6.902, 1.157, 9.513], [3.05, 3.712, 10.587], [8.35, 5.195, 12.385], [7.854, 5.862, 6.03], [1.434, 7.113, 6.013], [3.183, 5.43, 15.064], [2.476, 8.567, 9.774], [1.994, 0.681, 5.748], [9.397, 4.352, 7.401], [1.063, 9.34, 10.373], [1.652, 4.769, 15.109], [4.789, 1.705, 12.312], [1.113, 0.391, 20.18], [3.939, 7.457, 12.311], [5.011, 2.874, 6.112], [5.503, 6.865, 5.812], [4.252, 7.87, 5.82], [8.196, 7.262, 10.675], [9.874, 5.519, 18.218], [0.993, 0.448, 10.116], [9.069, 6.907, 8.126], [4.816, 9.271, 5.104], [10.308, 8.567, 9.694], [2.735, 5.087, 11.335], [7.296, 2.302, 10.582], [2.5, 8.381, 8.168], [2.096, 2.129, 6.504], [8.59, 2.023, 6.305], [8.169, 2.958, 14.797], [5.71, 4.23, 5.531], [5.738, 3.947, 8.796], [1.44, 9.311, 14.806], [9.107, 7.617, 13.254], [4.357, 9.577, 15.148], [4.657, 1.996, 13.909], [1.685, 7.072, 7.632], [0.053, 6.23, 5.894], [9.991, 10.393, 6.021], [1.025, 9.971, 6.246], [9.405, 2.956, 13.773], [6.66, 10.376, 8.483], [6.28, 5.552, 6.318], [3.852, 8.416, 7.287], [5.303, 1.534, 5.23], [3.381, 3.003, 6.078], [5.571, 2.79, 7.657], [1.128, 8.597, 5.418], [1.187, 8.939, 11.912], [5.718, 0.02, 5.678], [2.946, 6.941, 5.327], [8.21, 0.05, 20.22], [6.371, 6.746, 19.726], [6.409, 9.214, 22.076], [4.544, 0.216, 11.786], [1.206, 5.369, 20.086], [6.407, 3.967, 22.077], [9.975, 8.182, 18.282], [8.16, 3.641, 23.888], [8.159, 8.892, 23.889], [4.657, 5.081, 22.371], [1.23, 7.987, 20.048], [1.43, 9.026, 16.455], [1.125, 4.44, 18.002], [9.908, 9.215, 22.073], [1.166, 1.199, 23.836], [8.158, 10.33, 22.363], [2.579, 7.133, 16.285], [3.034, 1.431, 19.782], [9.774, 1.376, 19.732], [9.911, 1.24, 21.882], [4.66, 1.199, 23.835], [2.905, 3.968, 22.078], [2.874, 0.111, 18.356], [2.897, 10.04, 14.521], [4.659, 10.329, 22.364], [4.686, 0.031, 20.185], [1.156, 3.639, 23.896], [6.323, 8.101, 18.117], [8.198, 9.091, 16.221], [6.408, 6.491, 21.886], [2.908, 7.745, 23.468], [2.531, 3.062, 18.755], [2.908, 2.492, 23.463], [5.818, 1.531, 15.425], [9.908, 2.494, 23.464], [6.356, 5.364, 18.191], [1.15, 9.358, 18.507], [1.154, 8.892, 23.89], [1.158, 5.08, 22.37], [2.927, 6.762, 19.791], [8.826, 3.41, 16.236], [2.911, 1.245, 21.876], [0.977, 5.793, 16.245], [4.721, 9.368, 18.394], [4.654, 3.639, 23.892], [6.44, 1.293, 19.801], [8.133, 9.184, 18.221], [9.911, 3.964, 22.077], [8.151, 1.202, 23.833], [6.513, 0.096, 18.256], [1.164, 6.452, 23.84], [1.157, 10.331, 22.362], [7.993, 2.531, 19.611], [2.913, 6.495, 21.883], [2.907, 9.219, 22.081], [9.908, 6.491, 21.886], [8.16, 6.451, 23.841], [6.696, 3.555, 14.628], [9.901, 6.797, 19.787], [6.406, 1.242, 21.877], [4.659, 8.889, 23.889], [6.409, 7.743, 23.468], [4.267, 8.063, 15.716], [0.136, 10.156, 14.458], [9.908, 7.747, 23.465], [4.574, 5.354, 20.186], [2.948, 8.102, 18.143], [6.406, 2.494, 23.461], [8.16, 5.081, 22.368], [4.658, 6.448, 23.845], [4.837, 2.528, 19.789], [8.103, 7.846, 19.874], [8.285, 9.426, 14.182], [5.198, 5.147, 13.415], [6.58, 7.094, 12.723], [4.563, 4.057, 18.22], [8.224, 4.164, 18.175], [5.703, 8.943, 11.597], [2.901, 5.647, 17.971], [1.028, 4.815, 13.619], [0.046, 1.559, 16.022], [2.01, 6.951, 12.236], [7.811, 1.316, 15.064], [4.674, 0.048, 16.45], [9.932, 0.193, 18.125], [10.038, 4.052, 11.96], [7.524, 9.794, 12.29], [8.841, 2.512, 11.0], [8.161, 5.35, 20.222], [5.732, 2.689, 17.098], [4.648, 7.907, 19.967], [10.36, 2.913, 18.556], [1.689, 7.743, 14.411], [1.57, 3.448, 16.09]]}, "structure_after_r2SCAN": {"cell_angstrom": [10.5, 10.5, 29.0], "elements": "O Si O Si O O O O O O Si O Si O O O O Si O Si O O O Si O O Si O O O O Si Si Si O O Si O Si O O O O O O O Si Si Si O Si O Si Si O Si O O O O Si O Si Si O O O O O O Si O O Hf O O O O O O O Hf O O Hf O O Hf Hf Hf Hf O O O O O Hf O O O O O Hf O Hf Hf Hf O Hf O Hf Hf O O O Hf O Hf Hf O O O O Hf O O O O O O Hf O O Hf O O Hf O O Hf Hf O O O Ce Sr O Ce Ce Ce O O Sr Ce O O O Ce O O O O O O O O", "tags": "1000110001011011010110111001100111110001110011100010011110000100000001001121121222111222111222112121122121211221121121122122122221122211211222111111111111111111111111", "positions_angstrom": [[1.508, 3.096, 10.154], [8.499, 0.38, 6.327], [6.005, 5.307, 7.92], [9.253, 5.872, 6.862], [5.778, 9.928, 14.055], [6.874, 3.721, 9.873], [2.183, 1.842, 8.108], [8.112, 10.235, 7.77], [0.698, 2.908, 6.188], [6.162, 9.144, 9.387], [9.8, 2.844, 7.035], [10.478, 6.049, 10.482], [1.01, 1.809, 9.208], [5.594, 0.103, 7.301], [3.646, 2.661, 11.619], [6.263, 2.189, 11.856], [1.512, 9.627, 7.777], [8.157, 6.796, 12.205], [10.091, 1.973, 8.371], [9.537, 7.154, 9.7], [4.219, 3.98, 9.443], [7.318, 10.379, 5.315], [6.85, 1.141, 9.51], [3.058, 3.699, 10.546], [8.33, 5.176, 12.292], [7.854, 5.862, 6.03], [1.434, 7.113, 6.013], [3.203, 5.452, 14.796], [2.448, 8.556, 9.776], [1.994, 0.681, 5.748], [9.397, 4.352, 7.401], [1.049, 9.38, 10.36], [1.687, 4.794, 14.873], [4.755, 1.653, 12.244], [1.151, 0.483, 19.88], [3.992, 7.444, 12.176], [5.011, 2.874, 6.112], [5.503, 6.865, 5.812], [4.252, 7.87, 5.82], [8.18, 7.232, 10.612], [9.923, 5.628, 17.936], [1.0, 0.481, 10.11], [9.069, 6.907, 8.126], [4.816, 9.271, 5.104], [10.286, 8.608, 9.699], [2.801, 5.082, 11.286], [7.268, 2.273, 10.57], [2.5, 8.381, 8.168], [2.096, 2.129, 6.504], [8.59, 2.023, 6.305], [8.175, 2.944, 14.607], [5.71, 4.23, 5.531], [5.738, 3.947, 8.796], [1.496, 9.358, 14.5], [9.234, 7.582, 13.107], [4.425, 9.526, 14.844], [4.61, 1.912, 13.85], [1.685, 7.072, 7.632], [0.053, 6.23, 5.894], [9.991, 10.393, 6.021], [1.025, 9.971, 6.246], [9.435, 2.914, 13.61], [6.66, 10.376, 8.483], [6.28, 5.552, 6.318], [3.852, 8.416, 7.287], [5.303, 1.534, 5.23], [3.381, 3.003, 6.078], [5.571, 2.79, 7.657], [1.128, 8.597, 5.418], [1.196, 9.005, 11.899], [5.718, 0.02, 5.678], [2.946, 6.941, 5.327], [8.232, 0.154, 19.921], [6.411, 6.833, 19.424], [6.451, 9.318, 21.772], [4.51, 0.189, 11.661], [1.252, 5.46, 19.8], [6.448, 4.071, 21.774], [10.033, 8.293, 18.004], [8.201, 3.745, 23.584], [8.201, 8.996, 23.585], [4.699, 5.185, 22.067], [1.293, 8.085, 19.747], [1.497, 9.122, 16.166], [1.164, 4.525, 17.753], [9.95, 9.319, 21.769], [1.207, 1.303, 23.532], [8.199, 10.434, 22.059], [2.614, 7.193, 16.011], [3.071, 1.519, 19.496], [9.798, 1.465, 19.436], [9.953, 1.344, 21.578], [4.701, 1.303, 23.531], [2.947, 4.072, 21.774], [2.919, 0.226, 18.061], [2.981, 10.002, 14.202], [4.701, 10.433, 22.06], [4.735, 0.131, 19.884], [1.198, 3.743, 23.592], [6.349, 8.18, 17.838], [8.242, 9.118, 15.976], [6.45, 6.595, 21.582], [2.949, 7.849, 23.164], [2.575, 3.155, 18.493], [2.949, 2.596, 23.159], [5.865, 1.49, 15.288], [9.95, 2.598, 23.16], [6.384, 5.436, 17.899], [1.201, 9.464, 18.21], [1.196, 8.996, 23.586], [1.2, 5.183, 22.066], [2.977, 6.862, 19.496], [8.859, 3.447, 16.016], [2.952, 1.349, 21.572], [1.019, 5.834, 15.993], [4.765, 9.449, 18.124], [4.696, 3.743, 23.588], [6.47, 1.405, 19.474], [8.172, 9.271, 17.916], [9.953, 4.068, 21.773], [8.193, 1.306, 23.529], [6.557, 0.187, 17.934], [1.206, 6.555, 23.536], [1.199, 10.435, 22.059], [8.03, 2.63, 19.322], [2.954, 6.599, 21.58], [2.948, 9.323, 21.777], [9.95, 6.595, 21.582], [8.202, 6.555, 23.537], [6.692, 3.517, 14.453], [9.952, 6.91, 19.489], [6.448, 1.345, 21.573], [4.701, 8.992, 23.585], [6.451, 7.847, 23.164], [4.321, 7.99, 15.344], [0.203, 10.239, 14.197], [9.95, 7.851, 23.161], [4.621, 5.444, 19.892], [3.01, 8.197, 17.848], [6.448, 2.598, 23.157], [8.202, 5.185, 22.064], [4.7, 6.552, 23.541], [4.858, 2.636, 19.556], [8.146, 7.93, 19.572], [8.42, 9.471, 13.906], [5.212, 5.254, 13.243], [6.664, 7.158, 12.736], [4.594, 4.133, 17.973], [8.274, 4.273, 17.906], [5.722, 8.924, 11.493], [2.952, 5.73, 17.696], [1.014, 4.824, 13.411], [0.109, 1.617, 15.74], [2.031, 6.968, 12.06], [7.856, 1.312, 14.91], [4.679, -0.049, 16.194], [9.972, 0.3, 17.827], [10.027, 4.044, 11.816], [7.593, 9.812, 12.061], [8.821, 2.458, 10.945], [8.198, 5.446, 19.922], [5.783, 2.666, 16.961], [4.689, 7.996, 19.704], [10.394, 3.025, 18.311], [1.682, 7.757, 14.196], [1.629, 3.486, 15.859]]}, "run_times": ["melt and quench of 2 cells with the learned potential PET-MAD, 64 runs (166 atoms): 2,033 to 5,588 s each on 4 vCPUs (AMD EPYC, Intel Xeon).", "r²SCAN relaxation, 128 runs (166 atoms): 487 to 14,001 s each on 16 vCPUs (AMD EPYC, Intel Xeon).", "HSE06 single point, 4 runs (166 atoms): 531 to 1,068 s each on 16 vCPUs (AMD EPYC, Intel Xeon)."]}